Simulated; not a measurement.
{"formula": "LiRuTeO6", "space_group": "P4_2nm", "property": "magnetocrystalline anisotropy and orbital moments", "method": {"name": "r²SCAN with spin–orbit coupling, in the projected form, by second variation, without the spins' canting", "program": "dft", "known_error": "On insulators with first-row d³ or high-spin d⁵ ions in our tests, it missed the measured anisotropy by up to 0.35 meV per magnetic atom. On eight of those in the DFT code, second variation missed by up to 0.13 meV, which was half of that crystal's measured value, and gave the wrong sign for one with a tiny anisotropy. r²SCAN has no unique form for spins that can tilt. On 60 random magnets with small cells, in the DFT code but with older PAW data and coarser k-meshes, the spin–orbit part in its multicollinear form, which we trust less, differed from the projected form's by a median of 21%, and had the other sign for 6."}, "notes": ["With 4d and 5d ions we have set three insulators against measurements, whose sizes are uncertain by a factor of two or three. For SrRu₂O₆ and NaOsO₃ r²SCAN gave the measured easy axis, but a smaller size, by up to about five times, or fifteen with canting left out. For (NH₄)₂ReF₆, with rubidium standing in for its ammonium, it gave about twice the size that a powder's susceptibility suggests, and the other sign.", "The anisotropy is for 0 K, and includes the dipolar energy. We haven't tested the orbital moments against measurements.", "An element's sites are numbered as they come in the structure.", "The remaining notes are on the crystal's structure and ground state.", "The magnetic orders were compared without spin–orbit coupling, which is strong on Ru, and can change which is lowest.", "r²SCAN can choose the wrong magnetic order, or give one to a crystal that really has none."], "caution": "The crystal's structure or ground state is in some doubt; see the notes after the results.", "values": {"anisotropy_constant_MJ_per_m3": -0.96, "anisotropy_energy_meV_per_magnetic_atom": -0.57, "easy_plane_at_right_angles_to": "c", "direction_is_clear_of_the_known_error": true, "orbital_moments_μB": {"spins along c": {"Ru": -0.017, "O1": 0.003, "O2": 0.001, "O3": 0.007}, "spins along a": {"Ru": -0.018, "O1": 0.003, "O2": 0.004, "O3": 0.001}}}, "structure": {"cell": {"a": 4.628, "c": 8.897}, "sites": [["Li", "2a", 0, 0, 0], ["Ru", "2a", 0, 0, 0.3275], ["Te", "2a", 0, 0, 0.6689], ["O", "4c", 0.1871, 0.1871, 0.4991], ["O", "4c", 0.2036, 0.2036, 0.1717], ["O", "4c", 0.1995, 0.1995, 0.8259]], "relaxed_in": "r²SCAN", "starting_structure": "a calculated one from the Alexandria database"}, "ground_state": {"method": "r²SCAN", "program": "dft", "energy_above_hull_meV_per_atom": 2, "magnetic_order": "antiferromagnetic"}, "notes_on_the_results": {"notes": ["In the calculated order, spins are opposed in all of the Ru–Ru pairs at 4.63 Å and in half at 5.52 Å. The real crystal's pattern can be another.", "Spin–orbit coupling is added to the collinear state by second variation. In r²SCAN the spin moments within atomic spheres are Ru ±1.49, O1 ±0.10, O2 ±0.16, O3 ±0.07 μB. Without spin–orbit coupling, and on a rough k-mesh, the gap is about 0.6 eV.", "The spins lie in the plane at right angles to c. Along c they cost 0.57 meV per magnetic atom more, so K = −0.96 MJ/m³.", "In meV per magnetic atom, the energy along a less that along c is made of −0.59 from spin–orbit coupling in second variation and +0.01 from the dipolar fields between the atoms (without a sample's shape). Half the change in each element's spin–orbit energy is Li +0.00, Ru −0.58, Te +0.02, O −0.02. That splits what two elements cause together equally between them, and would add up to the first part if second order were exact.", "Orbital moments are means over a site's atoms, projected on orthogonalised (Löwdin) atomic orbitals, in second variation, and positive where parallel to the atom's spin.", "The dipolar part is summed over the spin density of the run without spin–orbit coupling. It leaves out each atom's field on itself, taking an atom to be all the points that lie nearest to it.", "In its projected form, r²SCAN sees the spin density only along the direction that is being tested, so a tilt of the spins away from that direction has no exchange field. Symmetry lets the spins cant when they lie along some of these directions. The projected form leaves out the energy of that canting, which can exceed the whole anisotropy, and reverse its sign. Second variation in the multicollinear form, which includes canting but can also give an ion a false anisotropy, above all one of spin ½, would make the whole energy along a less that along c −1.11 meV per magnetic atom, in place of −0.57.", "The finest k-mesh has 600 points, with a smearing of 0.05 eV. The directions are compared by their free energies at that smearing. The PAW data and the cutoff, of 594 eV, are the defaults of the DFT code.", "The remaining notes are on the crystal's structure and ground state.", "Without a U, the gap in r²SCAN of a compound with moments on an open d shell can be several times too narrow."]}, "run_times": {"this_property": ["r²SCAN single point (36 atoms, 75 k-points, spin-polarised): 35 s on 8 vCPUs (Intel Xeon).", "NumPy and SciPy, dipolar sum over the spin density: 26 s on 8 vCPUs (Intel Xeon).", "r²SCAN single point with force-theorem magnetic anisotropy, continued from the converged state, 2 runs (36 atoms, 75 k-points, 600-point k-mesh for the non-self-consistent bands, spin-polarised): 4.9 to 5.8 min each on 8 vCPUs (Intel Xeon).", "Together these used 94 vCPU-minutes."]}}